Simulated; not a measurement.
{"formula": "Ca5P8", "space_group": "C2/m", "property": "point defect", "of": {"defect": "Si on P's site", "site": ["P", "4i", 0.4475, 0, 0.3366]}, "method": {"name": "DD-RSH-CAM supercell at one k-point, with the atoms held where r²SCAN left them after a search in PBEsol, and corrected for its size", "program": "VASP 6.6.1, with our DFT code for the band gap and the permittivities, and pydefect 0.10.1 for the correction", "known_error": "Four deep acceptors' levels were 0.4 to 1.2 eV deeper than measured."}, "notes": ["Charges from +1 to −1 were calculated, in a supercell of 52 atoms whose images lie 10.9 Å apart. There, at one mean-value k-point, away from Γ, VASP relaxed nine defect structures with PBEsol, and then, with r²SCAN, the best at each charge that the defect held. A relaxation stops, often at its first step in the second functional, once it is predicted to gain under 4 meV more in the first or 8 meV in the second, and that gain is counted. One that runs out of steps may have up to 50 meV left. The size correction (after Kumagai and Oba) uses a static permittivity of 13.9 to 18.7 by axis. Of three sites it is on the one that is lowest at a charge of −1, by 2.49 and 2.51 eV in PBEsol. Its other charges were started only there, and on another site its levels may differ.", "Only the nearest neighbours are listed, so longer bonds may be left out.", "The remaining notes are on the crystal's structure and ground state.", "The gap in r²SCAN is typically 20 to 30% too narrow, by our tests."], "values": {"host_band_gap_eV": 1.98, "stable_charges": [1, -1], "further_charges_may_be_stable": true, "transition_levels": [{"charges": "+1/-1", "above_valence_band_eV": 0.17, "below_conduction_band_eV": 1.82}]}, "structure": {"cell": {"a": 6.911, "b": 11.901, "c": 7.487, "beta": 108.2}, "sites": [["Ca", "2a", 0, 0, 0], ["Ca", "4g", 0, 0.325, 0], ["Ca", "4h", 0, 0.1654, 0.5], ["P", "4i", 0.2784, 0, 0.7422], ["P", "4i", 0.4475, 0, 0.3366], ["P", "8j", 0.2315, 0.3476, 0.7401]], "relaxed_in": "r²SCAN", "starting_structure": "a calculated one from the Materials Project"}, "ground_state": {"method": "r²SCAN", "program": "our DFT code", "energy_above_hull_meV_per_atom": 0, "magnetic_order": "none"}, "notes_on_the_results": {"notes": ["VASP then ran DD-RSH-CAM on three of the defect's structures and on the perfect cell, with the atoms held. Those are the states that were stable in r²SCAN or might become so, and the hybrid hasn't tested any other charge. The valence-band top is the perfect cell's highest level, moved by r²SCAN's step from its k-point to the true top, and the gap of 2.0 eV is DD-RSH-CAM's by our DFT code. DD-RSH-CAM's share of exact exchange falls from 100% at short range to 12% at long range, which is the inverse of the crystal's electronic permittivity, and is half way between at 0.4 Å.", "As the Fermi level rises through the gap, the defect's charge goes from +1 to −1. (+1/−1) lies 0.17 eV above the valence-band top and 1.82 eV below the conduction-band bottom. It takes more than one electron at once, but there the charge 0 lies 0.00 eV higher, so near that a negative U isn't shown.", "Counting from the valence-band top, the study from r²SCAN's energies, in HSE06's gap of 1.9 eV, has (+1/−1) at 0.17 eV. That puts (+1/−1) 1.71 eV below HSE06's conduction-band bottom.", "At a charge of −1, it has 4 P at 2.22 to 2.32 Å, where P had 4 P at 2.15 to 2.32 Å. At a charge of +1, it has 3 P at 2.17 Å, where P had 4 P at 2.15 to 2.32 Å (of which 1 P is now 3.07 Å away), and lies 0.3 Å off the site."]}, "run_times": {"this_property": ["Our DFT code, r²SCAN DFPT permittivity and Born charges with their ground state (13 atoms, 84 k-points, further k-points of its own for the field's response): 34 s on 16 vCPUs (Intel Xeon).", "Our DFT code, RPA@r²SCAN dielectric matrix at one q-point with its ground state (13 atoms, 3 k-points, 1,220 empty bands, 150 eV screening cutoff): 42 s on 16 vCPUs (Intel Xeon).", "Our DFT code, DD-RSH-CAM single point (13 atoms, 63 k-points): 2.7 min on 16 vCPUs (Intel Xeon).", "Our DFT code, DD-RSH-CAM's screened stand-in single point with band energies (13 atoms, 63 k-points, bands at 5 k-points): 3.2 min on 16 vCPUs (AMD EPYC).", "Our DFT code, r²SCAN single point (13 atoms, 32 k-points): 10 s on 4 vCPUs (AMD EPYC).", "Our DFT code, HSE06 single point with band energies (13 atoms, 63 k-points, bands at 5 k-points): 3.4 min on 16 vCPUs (AMD EPYC).", "Our DFT code, r²SCAN single point with band energies (13 atoms, 63 k-points, bands at 4 k-points): 10 s on 4 vCPUs (AMD EPYC).", "Our DFT code, r²SCAN DFPT Γ-point phonons, permittivity and Born charges with their ground state (13 atoms, 84 k-points, further k-points of its own for the field's response): 61 s on 16 vCPUs (AMD EPYC).", "pydefect, finite-size charge corrections, 22 runs: 2 to 3 s each on 4 vCPUs, summing to 49 s.", "Its runs, timed or not, include those on the perfect crystal, and the semilocal search for the defect's structures."]}}